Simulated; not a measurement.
{"formula": "C30H28Co2N6O10", "space_group": "P-1", "property": "surface energy and band edges", "of": {"face": "(1 0 -1)", "terminations": ["H (out of CH2), with 3 H (out of C2H3O) at 0.49 Å, C2H2 (out of C3H3) at 0.83 Å, C at 1.06 Å, 2 N (out of CoHN2) at 1.18 Å, 2 C (out of C2O) at 1.40 Å, CO (out of CNO) at 1.60 Å, 2 H at 1.77 Å, C (out of CH) at 1.93 Å, H at 2.07 Å, H at 2.52 Å, O at 2.69 Å, H at 2.78 Å, CH at 2.89 Å, half a plane of H at 3.11 Å, CN (out of CNO) at 3.28 Å, C2O at 3.46 Å, CoHN2 at 3.65 Å, C at 3.78 Å, C3H2 (out of C3H3) at 4.01 Å and C2H3O at 4.39 Å beneath it as cut", "H (out of C3H3), with O (out of CNO) at 0.78 Å, half a plane of H at 0.93 Å, H at 1.64 Å, O at 1.82 Å, H (out of CH) at 1.99 Å, N (out of CNO) at 2.39 Å, O (out of C2O) at 2.59 Å, CoH (out of CoHN2) at 2.75 Å, CH (out of C3H3) at 3.11 Å, C2O (out of C2H3O) at 3.54 Å, 2 C at 3.80 Å, CH (out of CH2) at 3.94 Å and C at 4.20 Å beneath it as cut"]}, "method": {"name": "r²SCAN+rVV10 on a slab, with HSE06 for the band edges that are marked so", "program": "dft", "known_error": "Magnets with a gap are untested, and on ten faces of other crystals ionisation energies were on average 0.8 eV too low in r²SCAN and 0.4 eV off in HSE06, and up to 1.7 and 1.1 too low."}, "notes": ["The slab was started in the crystal's magnetic order, and no other was tried at the face.", "The band edges are the crystal's own, and leave out the face's states in the gap, which either side may hold.", "Layers, chains or molecules can stay where the learned potential left them, with forces under the limit, so the outer atoms' moves are unsure.", "The moments are sizes, for each element's outermost atoms, however deep those lie. Each is within a sphere whose radius is about 0.4 of its atom's shortest bond, so a change in that bond at the face changes the value by that alone.", "The cut isn't flat, but goes round some atoms.", "The cut breaks 0.9 N–Co (2.06 Å) bonds per nm², besides 5.2 H···O (1.82 to 2.13 Å) hydrogen bonds, for the two new faces together.", "The slab's two sides differ, so its energy and stress are their means, and any pair of numbers is in the order of the terminations.", "The slab's atoms weren't shaken in DFT, so any distortion that orders the orbitals at the face may have been missed. In our tests with a U on six faces whose ions have a choice of orbitals, shaking lowered two surface energies, by 12 and 23%.", "The slab is bare and stoichiometric. A learned potential (PET-OMat) chose its cut and starting positions, from which r²SCAN+rVV10 relaxed it, with its middle held. A reconstruction may have been missed.", "The remaining notes are on the crystal's structure and ground state.", "Without a U, the gap in r²SCAN+rVV10 of a compound with moments on an open d shell can be several times too narrow.", "r²SCAN+rVV10 can choose the wrong magnetic order, or give one to a crystal that really has none."], "caution": "Some of these results are doubtful; see the notes after them.", "values": {"mean_surface_energy_J_per_m2": 0.28, "ionisation_energy_eV": [4.33, 4.39], "electron_affinity_eV": [2.47, 2.53], "ionisation_energy_hse06_eV": [5.37, 5.42], "electron_affinity_hse06_eV": [1.68, 1.73], "filled_surface_states_above_valence_top_eV": 0.16, "empty_surface_states_below_conduction_bottom_eV": 0.4, "mean_tensile_surface_stress_averaged_over_directions_N_per_m": -0.1, "outer_atoms_move_out_from_slab_middle_A": [{"H": -0.09}, {"H": -1.18}], "moment_within_spheres_of_topmost_atoms_μB": [{"Co": 2.51}, {"Co": 2.44}], "their_moment_within_spheres_in_the_crystal_μB": [{"Co": 2.54}, {"Co": 2.54}]}, "structure": {"cell": {"a": 6.49, "b": 10.105, "c": 12.09, "alpha": 108.7, "beta": 102.52, "gamma": 100.74}, "sites": [["N", "2i", 0.1379, 0.4656, 0.3458], ["N", "2i", 0.1712, 0.745, 0.0346], ["N", "2i", 0.3257, 0.6424, 0.5219], ["H", "2i", -0.0223, 0.168, 0.7819], ["H", "2i", 0.0794, 0.6762, 0.0634], ["H", "2i", 0.0969, 0.295, 0.4139], ["H", "2i", 0.1292, 0.8406, 0.0572], ["H", "2i", 0.2453, 0.6835, 0.3565], ["H", "2i", 0.2008, 0.9746, 0.5946], ["H", "2i", 0.2314, 0.2049, 0.1317], ["H", "2i", 0.2431, 0.1517, 0.4951], ["H", "2i", 0.3355, 0.5184, 0.6365], ["H", "2i", 0.3547, 0.8155, 0.6806], ["H", "2i", 0.3982, 0.3537, 0.147], ["H", "2i", 0.3628, 0.5559, 0.0957], ["H", "2i", 0.3951, 0.2182, 0.3377], ["H", "2i", 0.482, 0.986, 0.0912], ["Co", "2i", 0.032, 0.6428, 0.8368], ["C", "2i", 0.0762, 0.9422, 0.8348], ["C", "2i", 0.1527, 0.1857, 0.8175], ["C", "2i", 0.1667, 0.4089, 0.4351], ["C", "2i", 0.2081, 0.4411, 0.8347], ["C", "2i", 0.2358, 0.607, 0.4011], ["C", "2i", 0.2317, 0.077, 0.8433], ["C", "2i", 0.2838, 0.5174, 0.5452], ["C", "2i", 0.2985, 0.3183, 0.8405], ["C", "2i", 0.3315, 0.9848, 0.5525], ["C", "2i", 0.3552, 0.0845, 0.4962], ["C", "2i", 0.3967, 0.7695, 0.09], ["C", "2i", 0.446, 0.7879, 0.6143], ["C", "2i", 0.4567, 0.0987, 0.888], ["C", "2i", 0.4762, 0.8992, 0.5571], ["C", "2i", 0.4759, 0.6598, 0.1153], ["O", "2i", 0.0169, 0.4361, 0.8465], ["O", "2i", 0.1108, 0.0524, 0.1547], ["O", "2i", 0.1502, 0.8318, 0.8209], ["O", "2i", 0.2441, 0.2976, 0.119], ["O", "2i", 0.3161, 0.5521, 0.8241]], "relaxed_in": "r²SCAN+rVV10", "starting_structure": "a measured one from the Crystallography Open Database", "slab": {"atoms": 228, "thickness_A": 18.5, "surface_cell": {"a": 10.11, "b": 12.39, "gamma": 66.1}}}, "ground_state": {"method": "r²SCAN+rVV10", "program": "dft", "energy_above_hull_meV_per_atom": 167, "magnetic_order": "antiferromagnetic", "kind_of_order_is_decided_in_this_method": false}, "notes_on_the_results": {"notes": ["Relaxing moves H atoms by up to 1.6 Å, so the values are of a face that has rearranged, and may no longer end as it was cut.", "The remaining notes are on the crystal's structure and ground state.", "The magnetic order is undecided, since the lowest states are too close to rank with confidence."]}, "run_times": {"this_property": ["The learned potential PET-OMat, first guess at the structure, which DFT may not use (76 atoms): 27 s on 4 vCPUs (Intel Xeon).", "The learned potential PET-OMat, screening and relaxations of candidate slabs, 6 runs: from 9 s (at most 96 atoms) to 20 min (at most 200 atoms, 8 faces) on 16 vCPUs, summing to 45 min.", "r²SCAN+rVV10 relaxation in a fixed cell, 6 runs (spin-polarised, cell with vacuum): from 3.0 min (152 atoms, 6 k-points, 8 steps) to 9.8 min (228 atoms, 4 k-points, 18 steps) on 16 vCPUs, summing to 34 min.", "r²SCAN+rVV10 single point, 13 runs (spin-polarised): from 30 s (76 atoms, 4 k-points, cell with vacuum) to 3.4 min (228 atoms, 4 k-points, cell with vacuum) on 16 vCPUs (AMD EPYC), summing to 21 min.", "r²SCAN+rVV10 single point with band energies, 4 runs (spin-polarised): from 37 s (76 atoms, 12 k-points, bands at 1 k-point) to 7.2 min (228 atoms, 4 k-points, bands at 14 k-points, cell with vacuum) on 16 vCPUs (AMD EPYC), summing to 17 min.", "HSE06 single point with band energies (76 atoms, 12 k-points, bands at 3 k-points, spin-polarised): 2.0 min on 32 vCPUs (AMD EPYC).", "HSE06 single point, 3 runs (spin-polarised, cell with vacuum): from 2.4 min (76 atoms, 4 k-points) to 5.8 min (152 atoms, 2 k-points) on 16 vCPUs, summing to 14 min.", "Together these used 36 vCPU-hours.", "These runs were for 3 cuts of its faces together."]}}